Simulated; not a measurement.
{"material": "amorphous ZrO₂", "defect": "Rh in place of Zr", "method": "These results are calculated by density functional theory, in the hybrid HSE06 unless a key names another functional. The film is modelled by 6 periodic cells, with no surface, which were chosen from 12 for a low energy and a wide gap. First the learned potential PET-MAD-S 1.6 quenched them from the melt at about 70 K/ps, with springs to keep hot anions from pairing. r²SCAN then aged each by keeping whichever of over 100 local disturbances lowered it, and r²SCAN+rVV10 relaxed it to zero stress. Plain r²SCAN then relaxed its atoms once more. Each site is a random Zr atom of a cell. The film only relaxes about the defect, and isn't melted or annealed with it, so an impurity that was there during growth may be bonded otherwise. Our plane-wave PAW DFT code relaxed each charge at fixed volume and spin, first in r²SCAN (500 eV) from distorted starts and from the neighbouring charges' structures, and then in HSE06 (450 eV) from the best of those, at Γ. Spin–orbit coupling and zero-point motion are left out. Charged cells have Kumagai and Oba's correction, and vertical levels that of Gake et al., both in our own code, with the film's dielectric constants from perturbation theory in r²SCAN, at Γ in one to three of its cells.", "known_error": "In our tests, mostly on vacancies, H and main-group guests in oxides and nitrides, a site's thermodynamic level in HSE06 moved by 0.05 eV in VASP at the same structures (root mean square), by 0.2 in a cell four times as large, and by 0.2 with 60% more starts, which moved a mean of six sites by 0.1. Most hardly moved, and a few by 1 eV or more. Those starts moved HSE06's vertical levels by 0.4 eV, and formation energies in both HSE06 and r²SCAN by 0.2, apart from two sites in Si₃N₄. Where we compared them, HSE06's gaps of such cells lay from about 1.5 eV under measured ones (SiO₂ and AlN) to about 1 over (Nb₂O₅), so whether a level near an edge is in a real film's gap isn't settled.", "check_against_measurements": "In HSE06, eleven vertical levels in amorphous oxides were 0.9 eV from measured absorption, photoemission and detrapping energies (root mean square), which misses our bar of 0.6, though an absorption also has the attraction that these leave out. The error in a change was 1.2 eV, against 2.1 for predicting none. HSE06's thermodynamic levels in two silicate glasses failed against redox potentials in melts: under 80% of pairs were in order, and changes were worse than predicting none. A melt compensates each charge and these cells don't, and the errors follow the defect's charge, by about 1 eV for each unit.", "definitions": "A level is the Fermi level at which two relaxed charges are equal in energy, whatever barrier lies between them. A vertical level keeps the atoms of its first charge, and has no attraction between electron and hole. Each method's edges are its own highest filled and lowest empty levels of the same cell with nothing added. They can be tail states, and they and the film's own traps can lie on the miscoordinated atoms that a fast quench leaves. U is the level at which a charge gains an electron less that at which it loses one. It is given only at sites where every carrier is on or beside the defect, and the spin on the Rh changes in both steps with no bond between anions made or broken, so its mean needn't be the difference of the mean levels. A carrier counts as spread if under about half of it lies in a sphere of 15 atoms' volume. So small a cell can't hold a shallow, hydrogen-like state. A state with no unpaired electron is spin-restricted. Each method has its own state of each charge, which is the lowest that it found, except that one with a spread carrier has to be 0.7 eV lower to count, and one with a carrier trapped elsewhere 0.5 eV. Charges that weren't tried can be lower, as the film itself can trap further carriers. A bond is any contact within 0.45 Å of the covalent radii's sum that no third atom bridges at over 80°. Formation energies have the Fermi level at the method's own valence edge, and exchange atoms with fcc Rh and ω-Zr. They leave out what the glass itself gained, where undoing the defect shows a gain. If the Rh held all the change, its formal valence would be the charge plus 4. An atom's spin or share is that in its Voronoi cell.", "charges_tried": ["+1", "0", "−1", "−2", "−3"], "site": "2 of 6", "place_angstrom": [6.38, 8.25, 8.31], "bonds_of_the_Zr_that_was_there_in_r2scan": "O at 1.98, O at 2.03, O at 2.07, O at 2.16, O at 2.28, O at 2.30, O at 2.38 Å", "the_host_cells_atoms_by_number_of_bonds_in_r2scan": {"O": {"2": 3, "3": 43, "4": 26}, "Zr": {"5": 1, "6": 15, "7": 16, "8": 4}}, "structure_before_relaxing_made_from_the_r2scan_host": {"lattice_angstrom": [[10.861, 0.151, -0.11], [0.15, 10.76, 0.045], [-0.113, 0.045, 11.464]], "positions_angstrom": {"O1": [0.73, 4.31, 7.29], "O2": [6.19, 6.11, 2.67], "O3": [8.78, 1.59, 7.95], "O4": [4.35, 8.71, 2.46], "O5": [4.2, 3.57, 3.59], "O6": [9.13, 3.8, 9.23], "O7": [7.6, 9.47, 9.8], "O8": [1.07, 7.69, 3.89], "O9": [5.86, 8.81, 6.15], "O10": [7.68, 1.45, 10.52], "O11": [7.83, 4.8, 4.19], "O12": [6.76, 4.52, 10.33], "O13": [4.13, 9.44, 11.27], "O14": [4.54, 1.29, 11.32], "O15": [1.92, 7.58, 10.97], "O16": [0.41, 2.26, 9.18], "O17": [2.06, 2.89, 0.31], "O18": [6.11, 3.83, 1.19], "O19": [1.89, 5.22, 5.14], "O20": [6.24, 3.5, 5.52], "O21": [0.19, 0.56, 0.43], "O22": [4.6, 7.07, 7.99], "O23": [7.41, 7.14, 4.8], "O24": [0.77, 10.2, 3.79], "O25": [3.66, 10.44, 4.67], "O26": [0.07, 10.2, 6.84], "O27": [3.08, 10.4, 7.68], "O28": [3.69, 4.33, 6.91], "O29": [3.76, 1.9, 5.94], "O30": [10.2, -0.07, 9.42], "O31": [2.92, 2.02, 8.66], "O32": [1.68, 2.32, 4.25], "O33": [6.6, 6.89, 9.81], "O34": [0.8, 1.76, 6.66], "O35": [5.22, 6.02, 5.3], "O36": [10.17, 5.62, 4.28], "O37": [10.24, 1.79, 2.98], "O38": [8.07, 9.63, 7.39], "O39": [2.84, 6.3, 2.16], "O40": [9.06, 10.29, 1.9], "O41": [8.75, 6.04, 10.92], "O42": [6.71, 9.46, 3.83], "O43": [2.85, 5.44, 9.22], "O44": [2.15, 10.86, 10.16], "O45": [7.63, 2.49, 3.04], "O46": [9.8, 7.99, 6.16], "O47": [0.65, 5.04, 10.47], "O48": [8.58, 4.92, 1.79], "O49": [0.96, 8.74, 9.03], "O50": [7.55, 6.92, 7.42], "O51": [1.6, 6.89, 7.17], "O52": [6.26, 4.65, 7.89], "O53": [5.37, 1.07, 2.92], "O54": [9.03, 4.99, 6.86], "O55": [10.57, 6.73, 1.85], "O56": [10.1, 6.87, 8.51], "O57": [10.09, 3.06, 0.39], "O58": [6.09, 0.96, 6.67], "O59": [9.24, 8.35, 3.64], "O60": [0.41, 4.04, 2.4], "O61": [6.71, 10.44, 1.16], "O62": [7.72, 7.58, 1.28], "O63": [10.16, 8.82, 0.2], "O64": [8.83, 10.87, 4.72], "O65": [4.8, 6.33, 11.43], "O66": [9.67, 2.81, 5.3], "O67": [4.3, 3.73, 10.22], "O68": [3.55, 7.81, 4.91], "O69": [1.77, 8.99, 1.58], "O70": [2.76, 0.76, 2.15], "O71": [5.67, 1.89, 8.96], "O72": [5.43, 10.08, 8.53], "Zr73": [6.92, 5.76, 0.53], "Zr74": [5.48, 7.71, 4.08], "Zr75": [2.1, 3.29, 6.04], "Zr76": [3.45, 6.35, 6.39], "Zr77": [9.7, 1.86, 10.3], "Zr78": [2.2, 3.52, 9.95], "Zr79": [5.98, 2.73, 10.94], "Zr80": [10.01, 8.99, 7.95], "Zr81": [4.66, 10.47, 6.44], "Zr82": [8.51, 6.56, 3.11], "Zr83": [-0.11, 6.03, 6.3], "Zr84": [7.44, 0.43, 2.96], "Zr85": [0.94, 1.93, 1.68], "Zr86": [8.24, 5.58, 8.99], "Zr87": [4.92, 5.52, 9.45], "Zr88": [8.14, 9.26, 0.3], "Zr89": [8.09, 9.03, 5.37], "Zr90": [9.41, 3.56, 3.41], "Zr91": [4.7, 10.61, 1.38], "Zr92": [7.22, 0.53, 8.55], "Zr93": [1.25, 6.65, 9.27], "Zr94": [5.25, 2.88, 7.09], "Zr95": [7.05, 5.39, 6.02], "Zr96": [2.51, 9.1, 3.61], "Zr97": [10.63, 8.91, 2.32], "Zr98": [10.33, 5.08, 0.46], "Zr99": [10.6, 0.93, 4.9], "Zr100": [3.9, 0.38, 9.58], "Zr101": [9.94, 3.18, 7.4], "Zr102": [0.9, 9.53, 11.03], "Zr103": [3.56, 7.54, 0.77], "Zr104": [1.12, 0.43, 8.23], "Zr105": [6.09, 3.96, 3.24], "Zr106": [1.28, 5.77, 3.23], "Zr107": [3.61, 1.68, 3.81], "Rh108": [6.38, 8.25, 8.31]}}, "gap_in_hse06_ev": 5.35, "gap_in_r2scan_ev": 4.2, "levels": [{"charges": "+1/0", "above_valence_edge_in_hse06_ev": 1.15, "below_conduction_edge_in_hse06_ev": 4.2, "above_valence_edge_in_r2scan_ev": 0.73}, {"charges": "0/−1", "above_valence_edge_in_hse06_ev": 1.99, "below_conduction_edge_in_hse06_ev": 3.36, "above_valence_edge_in_r2scan_ev": 1.43}, {"charges": "−1/−2", "above_valence_edge_in_hse06_ev": 3.59, "below_conduction_edge_in_hse06_ev": 1.76, "above_valence_edge_in_r2scan_ev": 2.89}, {"charges": "−2/−3", "above_valence_edge_in_hse06_ev": 4.51, "below_conduction_edge_in_hse06_ev": 0.84, "above_valence_edge_in_r2scan_ev": 3.67}], "vertical_levels": [{"from_charge": "+1", "to_charge": "0", "above_valence_edge_in_hse06_ev": 1.95, "below_conduction_edge_in_hse06_ev": 3.4}, {"from_charge": "0", "to_charge": "+1", "above_valence_edge_in_hse06_ev": 0.36, "below_conduction_edge_in_hse06_ev": 4.98}, {"from_charge": "0", "to_charge": "−1", "above_valence_edge_in_hse06_ev": 2.9, "below_conduction_edge_in_hse06_ev": 2.45}, {"from_charge": "−1", "to_charge": "0", "above_valence_edge_in_hse06_ev": 1.08, "below_conduction_edge_in_hse06_ev": 4.27}, {"from_charge": "−1", "to_charge": "−2", "above_valence_edge_in_hse06_ev": 5.12, "below_conduction_edge_in_hse06_ev": 0.23}, {"from_charge": "−2", "to_charge": "−1", "above_valence_edge_in_hse06_ev": 2.19, "below_conduction_edge_in_hse06_ev": 3.16}, {"from_charge": "−3", "to_charge": "−2", "above_valence_edge_in_hse06_ev": 3.17, "below_conduction_edge_in_hse06_ev": 2.17}], "u_by_charge_in_hse06_ev": {"0": 0.84, "−1": 1.6, "−2": 0.92}, "states_in_hse06": [{"charge": "+1", "unpaired_electrons": 2, "carriers": "on or beside the defect", "lowest_of_the_charges_tried_at_fermi_levels": "below 1.15 eV", "formation_energy_in_r2scan_ev": 8.58, "correction_included_in_hse06_ev": 0.04, "bonds_of_the_added_Rh": "O at 1.81, O at 1.89, O at 1.91, O at 1.94, O at 1.99, O at 2.27 Å", "atoms_with_most_spin": [{"atom": "Rh108", "spin": 1.16}, {"atom": "O50", "spin": 0.26, "from_the_added_atom_angstrom": 1.8, "bonds": "Rh at 1.81, Zr at 2.15, Zr at 2.27 Å"}, {"atom": "O72", "spin": 0.23, "from_the_added_atom_angstrom": 1.9, "bonds": "Rh at 1.89, Zr at 2.13, Zr at 2.36, Zr at 2.41 Å"}, {"atom": "O33", "spin": 0.12, "from_the_added_atom_angstrom": 1.9, "bonds": "Rh at 1.94, Zr at 2.23, Zr at 2.25 Å"}], "other_minima": [{"uncorrected_energy_over_this_in_hse06_ev": 0.23, "unpaired_electrons": 0}, {"uncorrected_energy_over_this_in_hse06_ev": 1.01, "unpaired_electrons": 4}], "unpaired_electrons_tried_in_either_method": [0, 2, 4], "starts": {"HSE06": 9, "r²SCAN": 17}, "largest_force_ev_per_angstrom": 0.01, "relaxed_positions_of_atoms_that_moved_over_0.15_angstrom": {"O7": [7.86, 9.85, 10.03], "O10": [7.58, 1.73, 10.44], "O12": [6.64, 4.67, 10.32], "O27": [3.22, 10.54, 7.84], "O30": [10.32, 0.01, 9.38], "O31": [2.59, 2.38, 8.24], "O32": [1.69, 2.32, 4.48], "O33": [6.59, 7.09, 9.51], "O34": [0.59, 1.79, 6.69], "O38": [8.02, 9.48, 7.49], "O50": [7.42, 6.91, 7.25], "O67": [4.27, 3.72, 9.98], "O71": [5.45, 1.62, 8.99], "O72": [5.51, 9.74, 8.57], "Zr75": [2.09, 3.22, 6.3], "Zr76": [3.36, 6.3, 6.25], "Zr78": [2.12, 3.61, 9.84], "Zr79": [5.86, 2.77, 10.84], "Zr85": [0.94, 1.99, 1.54], "Zr95": [7.01, 5.27, 5.94], "Zr100": [4.0, 0.07, 9.76], "Zr105": [6.1, 3.82, 3.19], "Rh108": [6.25, 8.13, 7.91]}}, {"charge": "0", "unpaired_electrons": 1, "carriers": "on or beside the defect", "lowest_of_the_charges_tried_at_fermi_levels": "above 1.15 eV and below 1.99 eV", "formation_energy_in_r2scan_ev": 9.3, "bonds_of_the_added_Rh": "O at 1.84, O at 1.91, O at 1.99, O at 2.03, O at 2.04, O at 2.25 Å", "atoms_with_most_spin": [{"atom": "Rh108", "spin": 0.66}, {"atom": "O50", "spin": 0.15, "from_the_added_atom_angstrom": 1.8, "bonds": "Rh at 1.84, Zr at 2.11, Zr at 2.20 Å"}, {"atom": "O22", "spin": 0.1, "from_the_added_atom_angstrom": 1.9, "bonds": "Rh at 1.91, Zr at 2.14, Zr at 2.19 Å"}], "other_minima": [{"uncorrected_energy_over_this_in_hse06_ev": 0.85, "unpaired_electrons": 3}], "unpaired_electrons_tried_in_either_method": [1, 3, 5], "starts": {"HSE06": 3, "r²SCAN": 11}, "largest_force_ev_per_angstrom": 0.012, "relaxed_positions_of_atoms_that_moved_over_0.15_angstrom": {"O7": [8.18, 9.7, 9.83], "O10": [7.57, 1.6, 10.46], "O12": [6.66, 4.64, 10.31], "O27": [3.17, 10.53, 7.82], "O30": [10.36, 0.05, 9.44], "O31": [2.6, 2.4, 8.25], "O32": [1.78, 2.45, 4.41], "O33": [6.6, 7.03, 9.55], "O34": [0.63, 1.76, 6.64], "O38": [7.92, 9.51, 7.39], "O44": [2.22, 11.0, 10.15], "O50": [7.43, 6.87, 7.29], "O56": [10.01, 6.96, 8.6], "O67": [4.27, 3.74, 10.04], "O71": [5.46, 1.68, 8.97], "O72": [5.51, 9.84, 8.58], "Zr75": [2.09, 3.24, 6.27], "Zr76": [3.37, 6.32, 6.26], "Zr78": [2.14, 3.62, 9.84], "Zr79": [5.87, 2.77, 10.84], "Zr80": [9.88, 9.1, 8.14], "Zr100": [3.99, 0.09, 9.71], "Rh108": [6.22, 8.12, 7.88]}}, {"charge": "−1", "unpaired_electrons": 0, "carriers": "on or beside the defect", "lowest_of_the_charges_tried_at_fermi_levels": "above 1.99 eV and below 3.59 eV", "formation_energy_in_r2scan_ev": 10.74, "correction_included_in_hse06_ev": 0.11, "bonds_of_the_added_Rh": "O at 1.92, O at 2.02, O at 2.04, O at 2.08, O at 2.10, O at 2.21 Å", "other_minima": [{"uncorrected_energy_over_this_in_hse06_ev": 0.72, "unpaired_electrons": 2}], "unpaired_electrons_tried_in_either_method": [0, 2, 4], "starts": {"HSE06": 2, "r²SCAN": 13}, "largest_force_ev_per_angstrom": 0.02, "relaxed_positions_of_atoms_that_moved_over_0.15_angstrom": {"O5": [4.32, 3.51, 3.48], "O7": [8.21, 9.66, 9.79], "O12": [6.71, 4.66, 10.3], "O26": [-0.09, 10.26, 6.98], "O30": [10.35, 0.05, 9.46], "O32": [1.82, 2.51, 4.16], "O33": [6.63, 7.05, 9.6], "O38": [7.91, 9.56, 7.39], "O46": [9.76, 8.03, 6.31], "O50": [7.44, 6.81, 7.32], "O56": [10.02, 6.94, 8.62], "Zr80": [9.82, 9.08, 8.2], "Zr87": [4.97, 5.68, 9.41], "Zr99": [10.48, 0.84, 4.99], "Rh108": [6.25, 8.2, 7.91]}}, {"charge": "−2", "unpaired_electrons": 1, "carriers": "on or beside the defect", "lowest_of_the_charges_tried_at_fermi_levels": "above 3.59 eV and below 4.51 eV", "formation_energy_in_r2scan_ev": 13.63, "correction_included_in_hse06_ev": 0.37, "bonds_of_the_added_Rh": "O at 1.95, O at 2.10, O at 2.13, O at 2.14, O at 2.28 Å", "atoms_with_most_spin": [{"atom": "Rh108", "spin": 0.81}], "other_minima": [{"uncorrected_energy_over_this_in_hse06_ev": 0.71, "unpaired_electrons": 3}], "unpaired_electrons_tried_in_either_method": [1, 3], "starts": {"HSE06": 2, "r²SCAN": 14}, "largest_force_ev_per_angstrom": 0.012, "relaxed_positions_of_atoms_that_moved_over_0.15_angstrom": {"O5": [4.31, 3.5, 3.5], "O7": [8.22, 9.58, 9.7], "O22": [4.33, 6.94, 7.9], "O30": [10.36, 0.05, 9.44], "O32": [1.79, 2.42, 4.12], "O38": [8.16, 9.88, 7.21], "O50": [7.43, 6.78, 7.4], "O52": [6.09, 4.61, 7.87], "O72": [5.5, 10.03, 8.71], "Zr80": [9.84, 9.08, 8.14], "Rh108": [6.24, 8.18, 8.04]}}, {"charge": "−3", "unpaired_electrons": 2, "carriers": "on or beside the defect", "lowest_of_the_charges_tried_at_fermi_levels": "above 4.51 eV", "formation_energy_in_r2scan_ev": 17.3, "correction_included_in_hse06_ev": 0.74, "bonds_of_the_added_Rh": "O at 2.12, O at 2.12, O at 2.23, O at 2.25, O at 2.52 Å", "atoms_with_most_spin": [{"atom": "Rh108", "spin": 1.67}], "other_minima": [{"uncorrected_energy_over_this_in_hse06_ev": 0.2, "unpaired_electrons": 0}], "unpaired_electrons_tried_in_either_method": [0, 2, 4], "starts": {"HSE06": 2, "r²SCAN": 13}, "largest_force_ev_per_angstrom": 0.019, "relaxed_positions_of_atoms_that_moved_over_0.15_angstrom": {"O5": [4.33, 3.46, 3.52], "O7": [8.21, 9.54, 9.68], "O9": [5.89, 8.87, 5.8], "O22": [4.32, 6.92, 7.91], "O30": [10.32, 0.04, 9.45], "O32": [1.79, 2.39, 4.13], "O38": [8.12, 9.86, 7.2], "O42": [6.84, 9.34, 3.62], "O50": [7.46, 6.78, 7.45], "O52": [6.09, 4.64, 7.89], "O72": [5.47, 10.17, 8.78], "Zr80": [9.79, 9.05, 8.14], "Zr81": [4.71, 10.34, 6.57], "Rh108": [6.09, 8.32, 7.96]}}]}